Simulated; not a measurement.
{"formula": "Zr4N5", "space_group": "C2/m", "property": "orbital make-up of the electronic states", "method": {"name": "r²SCAN, with Löwdin's projections of the states", "program": "our DFT code", "known_error": "In our tests on 61 crystals, our DFT code and VASP agreed within 0.05 eV on a centre and 1 point on a share nine times in ten, but another choice of orbitals often changes a share by 10 to 60% of itself, and typically moves a centre by 0.1 eV, or by 0.3 for an early metal's d and 0.7 for a metal's p."}, "notes": ["Our DFT code projects the states on free atoms' orbitals, made orthogonal by Löwdin's method, and our own script averages over energy, so counts and shares are approximate.", "A shell's centre is the mean energy of the middle 80% of its filled states, over all its element's atoms, and its marks are the means around their 10% and 90% points. Its count includes its share of the bonds, so a formally empty shell has one too.", "What a shell has below the lowest energy that is counted, as in the 2s bands of N, O and F, is left out, so its count can be short.", "Energies are from the Fermi level, and states are counted down to −12 eV. A shell may have gaps between its marks, so its centre is a mean and needn't be a level. Weight in a distant band can pull a mark far out, and the centre too.", "Densities of states are of both spins, and are converged to about 5%, except beside narrow peaks and in dips. Those at the Fermi level are averaged over about 0.1 eV, so beside a steep edge they take in its tail.", "The rest of the states lies in shells that aren't named, such as most elements' outer s, or in no orbital, as between the atoms. Most metals' empty p shells aren't projected on, so their neighbours' counts and shares take in part of that weight."], "values": {"filled_shells": {"Zr 4d": {"electrons_per_atom": 2.1, "centre_eV": -4.75, "lower_mark_eV": -6.2, "upper_mark_eV": -2.0}, "N 2p": {"electrons_per_atom": 4.2, "centre_eV": -4.44, "lower_mark_eV": -6.1, "upper_mark_eV": -2.8}}, "states_at_the_fermi_level_per_eV_per_atom": 0.22, "mean_states_per_eV_per_atom_in_ranges_from_the_fermi_level": {"−1.5 to 0 eV": 0.074, "−0.3 to 0 eV": 0.14, "0 to 0.3 eV": 0.27, "0 to 1.5 eV": 0.33}, "shares_at_the_fermi_level_percent": {"Zr 4d": 78, "N 2p": 19, "the rest": 4}, "states_at_the_fermi_level_per_eV_per_atom_of_its_element": {"Zr 4d": 0.39, "N 2p": 0.074}}, "structure": {"cell": {"a": 10.78, "b": 3.224, "c": 8.121, "beta": 122.56}, "sites": [["Zr", "4i", 0.2327, 0, 0.3178], ["Zr", "4i", 0.4151, 0, 0.1161], ["N", "2a", 0, 0, 0], ["N", "4i", 0.1975, 0, 0.8112], ["N", "4i", 0.3757, 0, 0.6233]], "relaxed_in": "r²SCAN", "starting_structure": "a calculated one from the Open Quantum Materials Database"}, "ground_state": {"method": "r²SCAN", "program": "our DFT code", "energy_above_hull_meV_per_atom": 0, "magnetic_order": "none"}, "notes_on_the_results": {"notes": ["Within 1.5 eV of the Fermi level the density of states, per eV and atom and averaged over about 0.1 eV, is highest (0.55) at the upper end of that range. Within 1.5 eV of the Fermi level it is lowest (0.010) at the lower end of that range."]}, "run_times": {"this_property": ["Our DFT code, r²SCAN single point with density of states (9 atoms, 12×12×12 k-mesh, 22×22×22 k-mesh for the density of states): 91 s on 16 vCPUs (AMD EPYC)."]}}